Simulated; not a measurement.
{"formula": "CaNi5Ga2", "space_group": "Immm", "property": "Bader charges", "method": {"name": "r²SCAN, with Bader's analysis of the density", "program": "our DFT code", "known_error": "In our tests on over 100 crystals, our DFT code's and VASP's mean charges of an element differed by 0.01 e in the median, and by about 0.3 e at most, in perchlorates, where our DFT code's match a calculation with all the electrons."}, "notes": ["Sites are numbered by element in the order of the structure's list, and are given only where an element's atoms differ by 0.05 e or more.", "A Bader charge is not an oxidation state: in a salt it's usually smaller, and in an alloy it also counts how the atoms share the space.", "Our own script averages the atoms' charges, and gives any maximum of the density on a bond between two like atoms of a non-metal or metalloid to those atoms.", "Electrons between the atoms, as in an electride, count as an atom's unless the density has a maximum there."], "values": {"mean_charges_e": {"Ca": 1.38, "Ni": -0.3, "Ga": 0.06}, "charges_of_unlike_sites_e": {"Ni1": -0.24, "Ni2": -0.31}, "mean_basin_volumes_Å3": {"Ca": 12.8, "Ni": 14.1, "Ga": 14.4}}, "structure": {"cell": {"a": 3.644, "b": 6.595, "c": 9.314}, "sites": [["Ca", "2a", 0, 0, 0], ["Ni", "2d", 0.5, 0, 0.5], ["Ni", "8l", 0, 0.1845, 0.3629], ["Ga", "4j", 0.5, 0, 0.2533]], "relaxed_in": "r²SCAN", "starting_structure": "a calculated one from the Alexandria database"}, "ground_state": {"method": "r²SCAN", "program": "our DFT code", "energy_above_hull_meV_per_atom": 122, "magnetic_order": "none"}, "run_times": {"this_property": ["Our DFT code, r²SCAN single point with Bader charges (8 atoms, 864 k-points): 54 s on 4 vCPUs (Intel Xeon)."]}}